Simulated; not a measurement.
{"formula": "ZnFeO(PO4)", "space_group": "Cc", "property": "relaxed structure and formation energy", "method": {"name": "r²SCAN+U (U = 2.5 eV on Fe)", "program": "dft", "known_error": "On oxides and halides with a U in our tests, it missed measured formation enthalpies by 0.03 eV per atom and volumes by 1% on average. Its competing phases and elements may have used any of our builds. Put on one zero, their energies agreed within 0.13 meV per atom in nine of ten, but about one magnetic run in fifty ended in another state."}, "notes": ["A learned potential took the relaxation's first steps, and DFT finished it. No distortion of lower symmetry was looked for, except any that an order of spins or orbitals brings, so the crystal may be unstable against one.", "The hull is built from a list of measured and predicted phases of these elements, in the same method. Most of those were relaxed by a learned potential and then loosely by DFT, which in a few left the potential's cell as it was.", "The energies of the metals with a U, and of O₂, F₂ and Cl₂, each have a shift that is fitted to measured formation enthalpies.", "A label such as O1 counts that element's sites, in the structure's order.", "The formation energy is relative to hcp Zn, Fe's fitted energy, black P (measured enthalpies usually start from red P or else from white P, which lies higher) and O₂'s fitted energy.", "Its gap is called direct or indirect in the zone of the magnetic cell, which is twice as large as the crystal's primitive cell and folds its bands.", "In our tests on oxides, the gap in r²SCAN with a U missed measured ones by 0.5 eV on average, and was about as often too wide as too narrow.", "r²SCAN+U can choose the wrong magnetic order, or give one to a crystal that really has none."], "values": {"formation_energy_eV_per_atom": -2.071, "energy_above_hull_meV_per_atom": 38, "band_gap_eV": 2.51, "gap_is_direct": false, "least_direct_gap_eV": 2.53, "density_g_per_cm3": 4.17, "volume_Å3_per_atom": 11.57, "magnetic_order": "antiferromagnetic", "kind_of_order_is_decided_in_this_method": true, "net_moment_μB_per_formula_unit": 0.0, "dimensions_of_bonding": 3, "is_polar": true, "nearest_neighbours_Å": {"P–O": 1.53, "Zn–O": 1.85, "Fe–O": 1.88}, "neighbours": {"Zn": "5 O (4 at 1.85 to 2.18 and 1 at 2.49 Å)", "Fe": "6 O at 1.88 to 2.14 Å [FeO₆ octahedron, uneven bonds, angles 82 to 97°]", "P": "4 O (1 at 1.53, 1 at 1.54 and 2 at 1.56 Å)", "O1": "1 Zn at 1.85 Å and 2 Fe at 1.88 and 1.89 Å", "O2": "1 P at 1.53 Å, 1 Fe at 2.04 Å (P–O–Fe 139°) and 1 Zn at 2.49 Å", "O3, O4 and O5": "1 P at 1.54 to 1.56 Å, 1 Zn at 2.01 to 2.18 Å and 1 Fe at 2.08 to 2.14 Å"}, "shortest_distances_of_other_pairs_Å": {"Zn–P": 2.64, "Zn–Fe": 3.02, "Fe–Fe": 3.54, "Zn–Zn": 3.87}, "lowest_mixture_of_other_formulas": [{"formula": "Zn3(PO4)2", "space_group": "C2/c", "share_of_atoms": 0.542, "formation_energy_eV_per_atom": -2.224, "structure_is_from": "the Materials Project"}, {"formula": "FePO4", "space_group": "P-1", "share_of_atoms": 0.25, "formation_energy_eV_per_atom": -2.197, "structure_is_from": "the Materials Project"}, {"formula": "Fe2O3", "space_group": "R-3c", "share_of_atoms": 0.208, "formation_energy_eV_per_atom": -1.703, "structure_is_from": "the Materials Project"}], "energy_above_that_mixture_meV_per_atom": 38}, "structure": {"cell": {"a": 7.364, "b": 8.032, "c": 7.07, "beta": 117.69}, "sites": [["Zn", "4a", 0, 0.188, 0], ["Fe", "4a", 0.002, 0.495, 0.2713], ["P", "4a", 0.0026, 0.1402, 0.5211], ["O", "4a", 0.0026, 0.4178, 0.0199], ["O", "4a", 0.0228, 0.2494, 0.355], ["O", "4a", 0.1828, 0.0135, 0.6231], ["O", "4a", 0.3208, 0.4847, 0.9152], ["O", "4a", 0.4831, 0.2532, 0.1912]], "relaxed_in": "r²SCAN+U (U = 2.5 eV on Fe)", "before_relaxation": {"source": "a calculated one from the Alexandria database", "space_group": "Cc", "cell": {"a": 7.467, "b": 8.093, "c": 7.226, "beta": 117.91}, "sites": [["Zn", "4a", 0, 0.1862, 0], ["Fe", "4a", 0.0043, 0.4945, 0.2808], ["P", "4a", 0.0059, 0.1429, 0.5316], ["O", "4a", 0.0054, 0.416, 0.0298], ["O", "4a", 0.0273, 0.2537, 0.3705], ["O", "4a", 0.1851, 0.0155, 0.6323], ["O", "4a", 0.3235, 0.4812, 0.9244], ["O", "4a", 0.4857, 0.2512, 0.2001]]}}, "notes_on_the_results": {"notes": ["Through its 5 O, Zn shares edges with 2 Fe and 1 P, and corners with 2 Fe and 2 P. Through its 6 O, Fe shares edges with 2 Zn, and corners with 2 Zn, 2 Fe (Fe–O–Fe 139°) and 4 P. Through its 4 O, P shares an edge with 1 Zn, and corners with 2 Zn and 4 Fe.", "The FePO₄ in the mixture lies 17 meV per atom below a measured form, which is in space group P3_121 (COD 1518115).", "Another structure of this formula, one from the Materials Project in space group P1, lies 1 meV per atom above the crystal, which counts as a tie, and has nearly the same volume.", "Occupations of the d shells' natural orbitals, out of 1 for each spin, with U = 2.5 eV on Fe: Fe, majority 1.00, 0.99 × 3, 0.98 and minority 0.28, 0.17, 0.15, 0.09, 0.05."]}, "run_times": {"relaxation_and_ground_state": ["The learned potential PET-OMat, first guess at the structure, which DFT may not use (16 atoms): 8 s on 4 vCPUs (AMD EPYC).", "r²SCAN+U single point, 10 runs (16 atoms): from 12 s (45 k-points, light settings) to 29 s (63 k-points, spin-polarised) on 4 vCPUs (AMD EPYC), summing to 3.5 min.", "r²SCAN+U single point, 9 runs (spin-polarised): from 12 s (32 atoms, 32 k-points, light settings) to 30 s (16 atoms, 243 k-points) on 16 vCPUs (AMD EPYC), summing to 2.8 min.", "r²SCAN+U relaxation, 4 runs (spin-polarised): from 17 s (16 atoms, 45 k-points, 5 steps) to 46 s (32 atoms, 120 k-points, 2 steps) on 16 vCPUs (AMD EPYC), summing to 1.9 min.", "r²SCAN+U single point with band energies, 2 runs (32 atoms, 120 k-points, spin-polarised): 66 s (bands at 28 k-points) and 76 s (bands at 75 k-points) on 16 vCPUs (AMD EPYC).", "Together these used 2.1 vCPU-hours."]}}